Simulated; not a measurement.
{"material": "OsB₂ on β-Ga₂O₃(100)", "family": "contacts to zinc oxide and gallium oxide", "design": {"semiconductor": "beta-Ga2O3", "face": "(100)", "contact": "OsB2"}, "name": "OsB₂ on β-Ga₂O₃(100)", "semiconductor": "beta-Ga2O3", "semiconductor_face": "(100)", "contact": "OsB2", "contact_structure": "relaxed from COD 1510804", "contact_space_group": "Pmmn", "spin": "none, so any magnetic order is left out", "terminating_element": null, "segregated_element": null, "method": "Periodic cells of alternating semiconductor and contact, each with two interfaces and its own orientation of the contact, which takes the strain. The learned potential PET-MAD chose each cell's endings and arrangement. The DFT code then relaxed all but the semiconductor's middle in r²SCAN (PAW, 480 eV). A barrier joins r²SCAN's Fermi level to the bulk's HSE06 band edges through the electrostatic potential in that middle. It and the interface energy are means of the cell's two interfaces. The interface energy is against the bulk semiconductor and the strained contact, whose strain energy is the learned potential's, at the chemical potentials given, which are in the middle of any range that is left free, and against the pure element for any added atoms. That with no reservoir has each cell at the potentials that favour it least, of those that the two crystals allow. A relaxation has settled once its forces are under 0.12 eV/Å and the next step promises under 0.03 eV, or once they are under 0.35 eV/Å and two steps have gained under 0.03 eV.", "check_against_measurements": {"summary": "This method failed its comparison with measurements on such contacts. Against published electron barriers of 28 contacts on ZnO and β-Ga₂O₃, it was 0.57 eV off (root mean square), and 0.28 eV too low on average. The difference between two contacts was 0.75 eV off, which is worse than the 0.25 eV of predicting none, as it makes barriers vary with the metal far more than measured ones do. Compounds and interface energies are unchecked. That comparison came before the search was made to favour stoichiometric faces, and a rerun of most of its cases was still worse than predicting none. The calculated gaps of ZnO and β-Ga₂O₃ are only 2.50 and 4.19 eV, against a measured 3.35 (as quoted in Allen's thesis, University of Canterbury, 2008) and 4.88 (as quoted by Mock et al., Physical Review B 96, 245205, 2017), so hole barriers are probably too low. So these values are this method's, and aren't known to be a real contact's.", "properties": {}}, "notes": ["every interface is clean and at 0 K; the search lets the outer 3 to 4 Å of each crystal mix, which for a reactive metal can take up most or all of the contact, as that may be only 11 Å thick", "the search is short and can miss the lowest arrangement, and the barriers have no image lowering or band bending", "the k-mesh is shifted to leave out the zone's centre, so states at a band's very edge aren't sampled; a negative barrier means that the Fermi level lies in the band, and its size is rough", "in choosing the cells, any more or less O than a stoichiometric face has was priced at whichever end of the semiconductor's range of chemical potentials favours it least"], "caution": "Some of these results are doubtful; see the notes after them.", "electron_barrier_eV": 0.27, "hole_barrier_eV": 3.92, "hse06_band_gap_eV": 4.19, "interface_energy_J_per_m2": 1.07, "interface_energy_with_no_reservoir_J_per_m2": 2.26, "values_are": "means over the cells", "cells_without_a_result": 0, "barrier_standard_error_eV": 0.2, "barrier_standard_error_is": "from the difference between a cell's two interfaces", "chemical_potentials_against_the_elements_eV": {"Ga": -2.61, "O": -1.74, "Os": -0.35, "B": -0.17}, "cells": [{"contact_face": "(010)", "contact_strains_percent": [1.0, -0.6], "area_angstrom2": 70.6, "formula": "B69Ga64O97Os30", "electron_barrier_eV": 0.3, "hole_barrier_eV": 3.88, "interface_energy_J_per_m2": 2.06, "rough_electron_barriers_at_the_semiconductors_upper_and_lower_faces_from_the_field_in_its_middle_eV": [0.36, 0.24], "k_mesh": [6, 2, 1], "largest_force_eV_per_angstrom": 0.043, "relaxation_settled": true, "thickest_mixed_layer_angstrom": 0.0, "contact_atoms": 99, "contact_atoms_over_3.6_angstrom_from_the_semiconductors": 59, "structure_from_the_learned_potential": {"lattice_angstrom": [[0.0, 5.808, 0.0], [-12.153, 0.0, 0.0], [1.479, 1.522, 37.232]], "species": ["B", "B", "B", "B", "B", "B", "B", "B", "B", "B", "B", "B", "Os", "Os", "Os", "Os", "Os", "Os", "B", "B", "B", "B", "B", "B", "B", "B", "B", "B", "Ga", "O", "Ga", "O", "O", "O", "O", "Ga", "O", "O", "O", "Ga", "Ga", "Ga", "Ga", "Ga", "O", "O", "O", "O", "O", "O", "O", "O", "Ga", "Ga", "Ga", "Ga", "O", "Ga", "Ga", "O", "Ga", "Ga", "O", "O", "O", "O", "O", "O", "O", "O", "O", "O", "O", "O", "O", "O", "Ga", "Ga", "Ga", "Ga", "Ga", "Ga", "Ga", "Ga", "O", "O", "O", "O", "O", "O", "O", "O", "Ga", "Ga", "Ga", "Ga", "Ga", "Ga", "Ga", "Ga", "O", "O", "O", "O", "O", "O", "O", "O", "O", "O", "O", "O", "O", "O", "O", "O", "Ga", "Ga", "Ga", "Ga", "Ga", "Ga", "Ga", "Ga", "O", "O", "O", "O", "O", "O", "O", "O", "Ga", "Ga", "Ga", "Ga", "Ga", "Ga", "Ga", "Ga", "O", "O", "O", "O", "O", "O", "O", "O", "O", "O", "O", "O", "O", "O", "Ga", "O", "Ga", "O", "Ga", "Ga", "Ga", "Ga", "Ga", "Ga", "O", "O", "O", "O", "O", "O", "O", "O", "Ga", "Ga", "Ga", "Ga", "Ga", "O", "Ga", "O", "O", "O", "O", "O", "O", "Ga", "O", "O", "Ga", "B", "B", "B", "B", "B", "B", "B", "B", "B", "B", "B", "Os", "Os", "Os", "Os", "Os", "Os", "B", "B", "B", "B", "B", "B", "B", "B", "B", "B", "B", "B", "Os", "Os", "Os", "Os", "Os", "Os", "B", "B", "B", "B", "B", "B", "B", "B", "B", "B", "B", "B", "Os", "Os", "Os", "Os", "Os", "Os", "B", "B", "B", "B", "B", "B", "B", "B", "B", "B", "B", "B", "Os", "Os", "Os", "Os", "Os", "Os"], "cartesian_positions_angstrom": [[-11.555, 4.289, -15.347], [-11.558, 1.376, -15.345], [-7.494, 4.275, -15.315], [-7.496, 1.407, -15.312], [-3.466, 1.372, -15.22], [-3.469, 4.271, -15.152], [-8.612, 5.748, -14.843], [-0.52, 5.732, -14.825], [-0.532, 2.84, -14.818], [-8.627, 2.839, -14.794], [-4.57, 5.736, -14.689], [-4.606, 2.824, -14.615], [-6.648, 5.745, -14.042], [-10.676, 2.833, -14.058], [-10.653, 5.736, -14.043], [-2.512, 2.738, -13.887], [-2.498, -0.018, -13.874], [-6.675, 2.849, -13.882], [-8.609, 5.756, -13.064], [-0.359, 5.7, -13.016], [-0.376, 2.847, -12.991], [-8.667, 2.834, -12.974], [-3.514, 1.35, -12.534], [-11.457, 1.368, -12.559], [-11.542, 4.283, -12.533], [-7.664, 1.34, -12.513], [-7.696, 4.355, -12.507], [-1.167, 1.326, -12.361], [-3.023, 4.208, -12.034], [-4.314, 1.389, -11.433], [-5.851, 2.94, -11.194], [-10.892, 1.506, -11.174], [-7.187, 1.396, -11.139], [-10.891, 4.246, -11.118], [-7.381, 4.278, -11.066], [-9.39, 2.887, -11.05], [-4.557, 4.328, -11.032], [-1.472, 1.463, -10.954], [-1.71, 4.376, -10.698], [-0.446, 3.05, -10.646], [-4.542, 0.069, -10.057], [-10.689, 0.006, -10.071], [-7.516, -0.028, -9.991], [-1.575, 0.085, -9.719], [-9.172, 2.872, -9.173], [-9.13, 0.05, -9.162], [-5.998, 2.854, -9.146], [-6.014, 0.089, -9.004], [-12.102, 0.06, -8.931], [-3.153, 0.149, -8.887], [-0.041, 2.891, -8.85], [-3.007, 2.869, -8.83], [-7.547, 2.88, -8.114], [-4.545, 2.903, -7.933], [-10.602, 2.91, -7.902], [-1.598, 2.931, -7.744], [-7.607, 4.509, -7.241], [-9.086, 5.752, -7.086], [-6.073, 5.731, -7.049], [-10.58, 4.529, -7.066], [-12.126, 5.741, -6.99], [-3.107, 5.72, -6.978], [-7.624, 1.352, -7.029], [-1.512, 4.583, -6.965], [-4.611, 4.49, -6.965], [-10.583, 1.341, -6.93], [-4.615, 1.336, -6.857], [-1.479, 1.317, -6.839], [-3.055, 0.154, -5.041], [0.056, 0.15, -5.051], [-9.085, 0.139, -5.105], [-6.145, 0.139, -5.086], [-3.038, 2.77, -4.931], [0.0, 2.77, -4.931], [-9.115, 2.77, -4.931], [-6.076, 2.77, -4.931], [-1.519, 1.561, -4.864], [-10.634, 1.561, -4.864], [-7.596, 1.561, -4.864], [-4.557, 1.561, -4.864], [-3.038, 4.38, -4.054], [0.0, 4.38, -4.054], [-9.115, 4.38, -4.054], [-6.076, 4.38, -4.054], [-1.519, 4.423, -3.02], [-10.634, 4.423, -3.02], [-7.596, 4.423, -3.02], [-4.557, 4.423, -3.02], [-1.519, 1.426, -2.931], [-10.634, 1.426, -2.931], [-7.596, 1.426, -2.931], [-4.557, 1.426, -2.931], [0.0, 1.469, -1.897], [-9.115, 1.469, -1.897], [-6.076, 1.469, -1.897], [-3.038, 1.469, -1.897], [-1.519, 4.288, -1.087], [-10.634, 4.288, -1.087], [-7.596, 4.288, -1.087], [-4.557, 4.288, -1.087], [0.0, 3.079, -1.02], [-9.115, 3.079, -1.02], [-6.076, 3.079, -1.02], [-3.038, 3.079, -1.02], [0.0, 5.69, -0.913], [-9.115, 5.69, -0.913], [-6.076, 5.69, -0.913], [-3.038, 5.69, -0.913], [-1.519, 4.504, 0.913], [-10.634, 4.504, 0.913], [-7.596, 4.504, 0.913], [-4.557, 4.504, 0.913], [-1.519, 1.308, 1.02], [-10.634, 1.308, 1.02], [-7.596, 1.308, 1.02], [-4.557, 1.308, 1.02], [0.0, 0.099, 1.087], [-9.115, 0.099, 1.087], [-6.076, 0.099, 1.087], [-3.038, 0.099, 1.087], [-1.519, 2.918, 1.897], [-10.634, 2.918, 1.897], [-7.596, 2.918, 1.897], [-4.557, 2.918, 1.897], [0.0, 2.961, 2.931], [-9.115, 2.961, 2.931], [-6.076, 2.961, 2.931], [-3.038, 2.961, 2.931], [0.0, 5.772, 3.02], [-9.115, 5.772, 3.02], [-6.076, 5.772, 3.02], [-3.038, 5.772, 3.02], [-10.634, 0.006, 4.054], [-7.596, 0.006, 4.054], [-4.557, 0.006, 4.054], [-1.519, 0.006, 4.054], [0.0, 2.826, 4.864], [-9.115, 2.826, 4.864], [-6.076, 2.826, 4.864], [-3.038, 2.826, 4.864], [-10.634, 1.616, 4.931], [-7.596, 1.616, 4.931], [-4.557, 1.616, 4.931], [-1.519, 1.616, 4.931], [-10.574, 4.238, 5.065], [-7.58, 4.24, 5.101], [-4.628, 4.232, 5.07], [-1.521, 4.221, 5.019], [-12.114, 3.088, 6.839], [-3.086, 3.058, 6.853], [-3.097, 5.628, 6.866], [-9.077, 3.043, 6.951], [-12.108, 5.634, 6.931], [-6.112, 3.014, 7.003], [-1.529, 4.476, 6.946], [-9.056, 5.692, 7.059], [-10.576, 4.466, 7.04], [-6.112, 5.684, 7.134], [-4.603, 4.44, 7.054], [-7.586, 4.437, 7.109], [-0.074, 1.473, 7.725], [-2.996, 1.42, 7.73], [-9.081, 1.479, 7.942], [-6.109, 1.466, 8.044], [-1.533, 1.451, 8.754], [-10.701, 1.479, 8.832], [-1.544, 4.393, 8.845], [-4.466, 1.431, 8.925], [-10.519, 4.392, 9.032], [-4.596, 4.316, 9.04], [-7.586, 4.344, 9.11], [-7.652, 1.515, 9.234], [-0.01, 4.497, 9.803], [-3.001, 4.057, 9.86], [-6.085, 4.336, 10.21], [-9.052, 4.419, 10.238], [-11.072, 1.601, 10.626], [-0.171, 2.952, 10.767], [-4.073, 1.213, 10.735], [-2.866, 2.605, 10.973], [-0.05, 0.102, 11.032], [-2.818, 5.465, 11.148], [-9.579, 2.793, 11.2], [-5.48, 0.049, 11.197], [-9.562, 0.18, 11.219], [-7.937, 1.614, 11.182], [-5.4, 2.821, 11.218], [-7.511, 4.227, 11.62], [-1.43, 2.821, 12.129], [-11.925, 5.762, 12.454], [-2.475, 5.536, 12.495], [-5.244, 2.962, 12.539], [-5.841, 5.842, 12.596], [-10.063, 5.812, 12.622], [-10.13, 2.885, 12.64], [-7.269, 4.8, 12.903], [-7.206, 1.021, 13.038], [-11.089, 4.327, 13.117], [-11.106, 1.471, 13.154], [-3.094, 1.057, 13.321], [-1.08, 4.463, 13.946], [-5.074, 1.448, 14.033], [-5.118, 4.348, 14.096], [-1.047, 1.439, 14.126], [-9.213, 4.389, 14.135], [-9.199, 1.421, 14.144], [-7.139, 4.351, 14.817], [-3.094, 4.361, 14.863], [-7.114, 1.438, 14.849], [-11.234, 4.343, 14.919], [-11.171, 1.455, 14.957], [-3.047, 1.488, 14.991], [-1.968, 2.957, 15.372], [-6.019, 2.905, 15.378], [-1.972, 5.785, 15.422], [-6.031, 5.805, 15.414], [-10.071, 2.909, 15.446], [-10.076, 5.799, 15.464], [-3.926, 5.799, 16.362], [-12.047, 5.787, 16.351], [-7.969, 5.802, 16.336], [-3.919, 2.919, 16.348], [-12.051, 2.892, 16.338], [-7.966, 2.906, 16.308], [-1.974, 5.805, 17.288], [-10.082, 5.798, 17.274], [-6.02, 5.806, 17.258], [-1.97, 2.912, 17.276], [-10.079, 2.906, 17.264], [-6.013, 2.905, 17.241], [-3.088, 1.456, 17.777], [-11.208, 1.449, 17.753], [-7.136, 1.458, 17.734], [-3.092, 4.358, 17.775], [-11.198, 4.345, 17.762], [-7.134, 4.35, 17.736], [-1.144, 1.456, 18.711], [-9.235, 1.449, 18.665], [-5.174, 1.456, 18.667], [-1.139, 4.359, 18.704], [-9.231, 4.352, 18.67], [-5.171, 4.356, 18.672], [-3.102, 1.446, 19.648], [-11.201, 1.447, 19.596], [-7.129, 1.453, 19.576], [-3.09, 4.355, 19.643], [-11.199, 4.352, 19.602], [-7.129, 4.355, 19.578], [-1.986, 5.802, 20.148], [-10.085, 5.806, 20.072], [-6.002, 5.807, 20.08], [-1.992, 2.906, 20.135], [-10.085, 2.9, 20.072], [-6.01, 2.908, 20.08], [-3.922, 5.795, 21.09], [-12.053, 5.81, 21.009], [-7.973, 5.813, 20.969], [-3.933, 2.91, 21.082], [-12.051, 2.903, 21.003], [-7.976, 2.909, 20.971]]}, "structure_relaxed_in_r2scan": {"lattice_angstrom": [[0.0, 5.808, 0.0], [-12.153, 0.0, 0.0], [1.477, 1.536, 37.176]], "species": ["B", "B", "B", "B", "B", "B", "B", "B", "B", "B", "B", "B", "Os", "Os", "Os", "Os", "Os", "Os", "B", "B", "B", "B", "B", "B", "B", "B", "B", "B", "Ga", "O", "Ga", "O", "O", "O", "O", "Ga", "O", "O", "O", "Ga", "Ga", "Ga", "Ga", "Ga", "O", "O", "O", "O", "O", "O", "O", "O", "Ga", "Ga", "Ga", "Ga", "O", "Ga", "Ga", "O", "Ga", "Ga", "O", "O", "O", "O", "O", "O", "O", "O", "O", "O", "O", "O", "O", "O", "Ga", "Ga", "Ga", "Ga", "Ga", "Ga", "Ga", "Ga", "O", "O", "O", "O", "O", "O", "O", "O", "Ga", "Ga", "Ga", "Ga", "Ga", "Ga", "Ga", "Ga", "O", "O", "O", "O", "O", "O", "O", "O", "O", "O", "O", "O", "O", "O", "O", "O", "Ga", "Ga", "Ga", "Ga", "Ga", "Ga", "Ga", "Ga", "O", "O", "O", "O", "O", "O", "O", "O", "Ga", "Ga", "Ga", "Ga", "Ga", "Ga", "Ga", "Ga", "O", "O", "O", "O", "O", "O", "O", "O", "O", "O", "O", "O", "O", "O", "Ga", "O", "Ga", "O", "Ga", "Ga", "Ga", "Ga", "Ga", "Ga", "O", "O", "O", "O", "O", "O", "O", "O", "Ga", "Ga", "Ga", "Ga", "Ga", "O", "Ga", "O", "O", "O", "O", "O", "O", "Ga", "O", "O", "Ga", "B", "B", "B", "B", "B", "B", "B", "B", "B", "B", "B", "Os", "Os", "Os", "Os", "Os", "Os", "B", "B", "B", "B", "B", "B", "B", "B", "B", "B", "B", "B", "Os", "Os", "Os", "Os", "Os", "Os", "B", "B", "B", "B", "B", "B", "B", "B", "B", "B", "B", "B", "Os", "Os", "Os", "Os", "Os", "Os", "B", "B", "B", "B", "B", "B", "B", "B", "B", "B", "B", "B", "Os", "Os", "Os", "Os", "Os", "Os"], "cartesian_positions_angstrom": [[-11.568, 4.297, -15.322], [-11.573, 1.376, -15.319], [-7.507, 4.288, -15.284], [-7.503, 1.394, -15.281], [-3.484, 1.38, -15.197], [-3.479, 4.27, -15.143], [-8.583, 5.747, -14.783], [-0.521, 5.731, -14.787], [-0.511, 2.848, -14.79], [-8.604, 2.832, -14.757], [-4.537, 5.715, -14.671], [-4.582, 2.848, -14.588], [-6.609, 5.735, -14.007], [-10.657, 2.851, -14.054], [-10.629, 5.74, -14.045], [-2.487, 2.749, -13.902], [-2.506, -0.013, -13.84], [-6.662, 2.863, -13.863], [-8.584, 5.763, -13.006], [-0.325, 5.703, -12.97], [-0.342, 2.835, -12.941], [-8.658, 2.833, -12.945], [-3.468, 1.358, -12.502], [-11.463, 1.368, -12.537], [-11.547, 4.279, -12.488], [-7.61, 1.334, -12.486], [-7.677, 4.372, -12.464], [-1.184, 1.33, -12.365], [-3.009, 4.192, -12.024], [-4.271, 1.397, -11.399], [-5.82, 2.962, -11.327], [-10.908, 1.499, -11.141], [-7.109, 1.395, -11.12], [-10.893, 4.244, -11.058], [-7.309, 4.298, -11.044], [-9.408, 2.883, -11.055], [-4.524, 4.309, -10.985], [-1.477, 1.473, -10.943], [-1.715, 4.357, -10.658], [-0.427, 3.057, -10.652], [-4.543, 0.068, -10.04], [-10.678, 0.009, -10.051], [-7.501, -0.013, -9.997], [-1.574, 0.09, -9.734], [-9.172, 2.874, -9.132], [-9.116, 0.05, -9.128], [-6.01, 2.86, -9.058], [-6.011, 0.076, -8.966], [-12.106, 0.062, -8.913], [-3.142, 0.152, -8.864], [-0.046, 2.897, -8.832], [-3.022, 2.877, -8.784], [-7.556, 2.894, -8.088], [-4.565, 2.913, -7.906], [-10.607, 2.919, -7.901], [-1.594, 2.939, -7.743], [-7.614, 4.511, -7.163], [-9.087, 5.755, -7.082], [-6.07, 5.729, -7.04], [-10.587, 4.533, -7.033], [-12.131, 5.744, -6.99], [-3.101, 5.72, -6.975], [-7.63, 1.353, -6.974], [-1.509, 4.578, -6.918], [-4.602, 4.497, -6.909], [-10.591, 1.348, -6.902], [-4.605, 1.33, -6.824], [-1.478, 1.323, -6.817], [-3.048, 0.164, -5.01], [0.051, 0.158, -5.024], [-9.098, 0.149, -5.068], [-6.142, 0.15, -5.048], [-3.038, 2.77, -4.931], [0.0, 2.77, -4.931], [-9.115, 2.77, -4.931], [-6.076, 2.77, -4.931], [-1.519, 1.561, -4.864], [-10.634, 1.561, -4.864], [-7.596, 1.561, -4.864], [-4.557, 1.561, -4.864], [-3.038, 4.38, -4.054], [0.0, 4.38, -4.054], [-9.115, 4.38, -4.054], [-6.076, 4.38, -4.054], [-1.519, 4.423, -3.02], [-10.634, 4.423, -3.02], [-7.596, 4.423, -3.02], [-4.557, 4.423, -3.02], [-1.519, 1.426, -2.931], [-10.634, 1.426, -2.931], [-7.596, 1.426, -2.931], [-4.557, 1.426, -2.931], [0.0, 1.469, -1.897], [-9.115, 1.469, -1.897], [-6.076, 1.469, -1.897], [-3.038, 1.469, -1.897], [-1.519, 4.288, -1.087], [-10.634, 4.288, -1.087], [-7.596, 4.288, -1.087], [-4.557, 4.288, -1.087], [0.0, 3.079, -1.02], [-9.115, 3.079, -1.02], [-6.076, 3.079, -1.02], [-3.038, 3.079, -1.02], [0.0, 5.69, -0.913], [-9.115, 5.69, -0.913], [-6.076, 5.69, -0.913], [-3.038, 5.69, -0.913], [-1.519, 4.504, 0.913], [-10.634, 4.504, 0.913], [-7.596, 4.504, 0.913], [-4.557, 4.504, 0.913], [-1.519, 1.308, 1.02], [-10.634, 1.308, 1.02], [-7.596, 1.308, 1.02], [-4.557, 1.308, 1.02], [0.0, 0.099, 1.087], [-9.115, 0.099, 1.087], [-6.076, 0.099, 1.087], [-3.038, 0.099, 1.087], [-1.519, 2.918, 1.897], [-10.634, 2.918, 1.897], [-7.596, 2.918, 1.897], [-4.557, 2.918, 1.897], [0.0, 2.961, 2.931], [-9.115, 2.961, 2.931], [-6.076, 2.961, 2.931], [-3.038, 2.961, 2.931], [0.0, 5.772, 3.02], [-9.115, 5.772, 3.02], [-6.076, 5.772, 3.02], [-3.038, 5.772, 3.02], [-10.634, 0.006, 4.054], [-7.596, 0.006, 4.054], [-4.557, 0.006, 4.054], [-1.519, 0.006, 4.054], [0.0, 2.826, 4.864], [-9.115, 2.826, 4.864], [-6.076, 2.826, 4.864], [-3.038, 2.826, 4.864], [-10.634, 1.616, 4.931], [-7.596, 1.616, 4.931], [-4.557, 1.616, 4.931], [-1.519, 1.616, 4.931], [-10.579, 4.229, 5.035], [-7.581, 4.232, 5.069], [-4.62, 4.223, 5.04], [-1.52, 4.213, 4.997], [-12.112, 3.084, 6.819], [-3.082, 3.05, 6.83], [-3.091, 5.622, 6.831], [-9.084, 3.041, 6.918], [-12.103, 5.633, 6.887], [-6.107, 3.007, 6.957], [-1.522, 4.474, 6.947], [-9.06, 5.688, 7.016], [-10.577, 4.462, 7.05], [-6.108, 5.68, 7.084], [-4.598, 4.436, 7.05], [-7.586, 4.435, 7.108], [-0.064, 1.464, 7.714], [-3.005, 1.408, 7.723], [-9.079, 1.47, 7.928], [-6.111, 1.456, 8.031], [-1.53, 1.434, 8.715], [-10.698, 1.49, 8.806], [-1.533, 4.376, 8.829], [-4.47, 1.405, 8.897], [-10.52, 4.406, 9.02], [-4.594, 4.288, 8.995], [-7.585, 4.343, 9.073], [-7.649, 1.509, 9.177], [-0.008, 4.494, 9.821], [-3.006, 4.034, 9.843], [-6.078, 4.333, 10.194], [-9.036, 4.432, 10.242], [-11.056, 1.595, 10.613], [-0.156, 2.94, 10.756], [-4.082, 1.207, 10.728], [-2.831, 2.559, 10.917], [-0.068, 0.119, 11.017], [-2.856, 5.436, 11.092], [-9.567, 2.796, 11.165], [-5.478, 0.039, 11.169], [-9.58, 0.188, 11.198], [-7.928, 1.634, 11.209], [-5.361, 2.83, 11.181], [-7.502, 4.252, 11.581], [-1.43, 2.803, 12.13], [-11.949, 5.774, 12.452], [-2.526, 5.477, 12.449], [-5.168, 2.964, 12.509], [-5.814, 5.831, 12.58], [-10.099, 5.822, 12.597], [-10.101, 2.888, 12.63], [-7.244, 4.798, 12.881], [-7.174, 1.004, 13.04], [-11.076, 4.342, 13.076], [-11.1, 1.482, 13.127], [-3.015, 1.003, 13.302], [-1.071, 4.48, 13.903], [-5.058, 1.441, 14.035], [-5.088, 4.352, 14.058], [-1.019, 1.485, 14.165], [-9.199, 4.402, 14.126], [-9.183, 1.424, 14.138], [-7.119, 4.355, 14.764], [-3.078, 4.37, 14.807], [-7.097, 1.434, 14.81], [-11.234, 4.363, 14.89], [-11.161, 1.476, 14.934], [-3.042, 1.526, 14.943], [-1.984, 2.98, 15.356], [-6.03, 2.915, 15.332], [-1.996, 5.801, 15.393], [-6.056, 5.802, 15.388], [-10.083, 2.922, 15.417], [-10.103, 5.806, 15.445], [-3.943, 5.832, 16.334], [-12.067, 5.806, 16.335], [-8.003, 5.788, 16.311], [-3.943, 2.943, 16.305], [-12.062, 2.919, 16.311], [-7.979, 2.912, 16.25], [-1.997, 5.824, 17.262], [-10.105, 5.814, 17.261], [-6.041, 5.806, 17.235], [-1.993, 2.94, 17.244], [-10.096, 2.934, 17.239], [-6.04, 2.91, 17.204], [-3.102, 1.478, 17.747], [-11.23, 1.472, 17.725], [-7.154, 1.465, 17.705], [-3.112, 4.38, 17.751], [-11.215, 4.366, 17.746], [-7.154, 4.351, 17.722], [-1.164, 1.482, 18.679], [-9.258, 1.476, 18.627], [-5.198, 1.454, 18.636], [-1.163, 4.381, 18.668], [-9.253, 4.384, 18.651], [-5.199, 4.345, 18.644], [-3.114, 1.473, 19.611], [-11.218, 1.471, 19.559], [-7.151, 1.466, 19.531], [-3.105, 4.37, 19.608], [-11.222, 4.368, 19.57], [-7.154, 4.361, 19.557], [-1.995, 5.82, 20.11], [-10.1, 5.832, 20.036], [-6.029, 5.811, 20.047], [-2.006, 2.928, 20.101], [-10.102, 2.914, 20.035], [-6.031, 2.914, 20.057], [-3.936, 5.816, 21.036], [-12.064, 5.821, 20.982], [-7.994, 5.837, 20.957], [-3.938, 2.93, 21.053], [-12.06, 2.912, 20.971], [-8.0, 2.884, 20.966]]}}, {"contact_face": "(011)", "contact_strains_percent": [1.0, -2.1], "area_angstrom2": 35.3, "formula": "B33Ga32O52Os16", "electron_barrier_eV": 0.35, "hole_barrier_eV": 3.84, "interface_energy_J_per_m2": 0.63, "rough_electron_barriers_at_the_semiconductors_upper_and_lower_faces_from_the_field_in_its_middle_eV": [0.87, -0.17], "k_mesh": [6, 4, 1], "largest_force_eV_per_angstrom": 0.126, "relaxation_settled": true, "thickest_mixed_layer_angstrom": 1.1, "contact_atoms": 49, "contact_atoms_over_3.6_angstrom_from_the_semiconductors": 28, "structure_from_the_learned_potential": {"lattice_angstrom": [[0.0, 5.808, 0.0], [-6.077, 0.0, 0.0], [0.54, -0.389, 38.454]], "species": ["B", "B", "B", "B", "Os", "B", "Os", "B", "Os", "Os", "B", "B", "B", "Ga", "B", "O", "O", "O", "B", "O", "O", "O", "O", "O", "Ga", "Ga", "Ga", "Ga", "O", "O", "O", "O", "Ga", "Ga", "Ga", "Ga", "O", "O", "O", "O", "O", "O", "O", "O", "Ga", "Ga", "Ga", "Ga", "O", "O", "O", "O", "Ga", "Ga", "Ga", "Ga", "O", "O", "O", "O", "O", "O", "O", "O", "Ga", "Ga", "Ga", "Ga", "O", "O", "O", "O", "Ga", "Ga", "Ga", "Ga", "O", "O", "O", "O", "O", "O", "O", "O", "Ga", "Ga", "Ga", "Ga", "O", "O", "O", "O", "Ga", "Ga", "Ga", "O", "O", "O", "O", "B", "B", "B", "B", "Os", "Os", "Os", "Os", "B", "B", "B", "B", "B", "B", "B", "B", "Os", "Os", "Os", "Os", "B", "B", "B", "B", "B", "B", "B", "B", "Os", "Os", "Os", "Os", "B", "B"], "cartesian_positions_angstrom": [[-5.221, 4.712, -17.312], [-5.238, 1.813, -17.286], [-4.111, 3.256, -16.836], [-4.089, 0.363, -16.803], [-2.03, 0.404, -15.93], [-0.501, 4.725, -15.925], [-2.067, 3.279, -15.914], [-0.5, 1.842, -15.791], [-4.544, 1.823, -15.291], [-4.499, 4.703, -15.24], [-0.071, 0.276, -14.697], [-0.103, 3.329, -14.642], [-3.193, 3.356, -14.124], [-2.132, 1.26, -13.588], [-3.788, 5.329, -13.478], [-0.493, 0.113, -13.208], [-0.366, 3.493, -13.213], [-2.95, 2.823, -12.876], [-0.661, 4.675, -12.593], [-3.192, 0.029, -12.476], [-1.081, 4.566, -11.279], [-1.534, 1.8, -10.997], [-4.7, 1.539, -10.939], [-4.562, 4.096, -10.931], [-3.225, 2.728, -10.862], [-6.046, 2.871, -10.708], [-4.546, 5.724, -10.045], [-1.463, 0.187, -10.05], [-2.984, 0.008, -9.085], [-6.065, 0.044, -8.998], [-3.039, 2.904, -8.937], [-0.043, 2.939, -8.844], [-4.555, 2.93, -7.85], [-1.566, 2.945, -7.81], [-3.033, 5.764, -7.046], [-6.075, 5.746, -7.04], [-4.541, 4.556, -7.033], [-1.533, 4.554, -6.974], [-4.545, 1.34, -6.913], [-1.533, 1.339, -6.902], [-3.044, 0.157, -5.065], [0.005, 0.154, -5.076], [-3.038, 2.77, -4.931], [0.0, 2.77, -4.931], [-1.519, 1.561, -4.864], [-4.557, 1.561, -4.864], [-3.038, 4.38, -4.054], [0.0, 4.38, -4.054], [-1.519, 4.423, -3.02], [-4.557, 4.423, -3.02], [-1.519, 1.426, -2.931], [-4.557, 1.426, -2.931], [0.0, 1.469, -1.897], [-3.038, 1.469, -1.897], [-1.519, 4.288, -1.087], [-4.557, 4.288, -1.087], [0.0, 3.079, -1.02], [-3.038, 3.079, -1.02], [0.0, 5.69, -0.913], [-3.038, 5.69, -0.913], [-1.519, 4.504, 0.913], [-4.557, 4.504, 0.913], [-1.519, 1.308, 1.02], [-4.557, 1.308, 1.02], [0.0, 0.099, 1.087], [-3.038, 0.099, 1.087], [-1.519, 2.918, 1.897], [-4.557, 2.918, 1.897], [0.0, 2.961, 2.931], [-3.038, 2.961, 2.931], [0.0, 5.772, 3.02], [-3.038, 5.772, 3.02], [-4.557, 0.006, 4.054], [-1.519, 0.006, 4.054], [0.0, 2.826, 4.864], [-3.038, 2.826, 4.864], [-4.557, 1.616, 4.931], [-1.519, 1.616, 4.931], [-4.564, 4.23, 5.048], [-1.512, 4.23, 5.054], [-3.044, 3.051, 6.875], [-6.07, 3.046, 6.9], [-3.04, 5.63, 6.972], [-0.003, 5.616, 7.04], [-4.553, 4.434, 7.032], [-1.53, 4.428, 7.048], [-2.964, 1.445, 7.82], [-0.064, 1.448, 7.867], [-4.539, 1.464, 8.852], [-1.53, 1.509, 8.892], [-4.528, 4.313, 9.024], [-1.564, 4.353, 9.107], [0.005, 4.338, 9.972], [-3.062, 4.329, 10.162], [-4.337, 1.432, 10.658], [-5.875, 0.035, 11.12], [-5.882, 2.841, 11.126], [-3.267, 5.82, 11.248], [-3.271, 2.849, 11.258], [-5.756, 5.774, 12.463], [-5.761, 2.907, 12.465], [-1.787, 1.436, 13.339], [-1.795, 4.34, 13.343], [-3.307, 5.793, 13.408], [-3.306, 2.886, 13.41], [-5.893, 4.343, 14.002], [-5.886, 1.438, 14.007], [-1.395, 2.886, 14.316], [-1.395, 5.796, 14.317], [-3.854, 4.342, 14.966], [-3.85, 1.437, 14.966], [-2.796, 5.792, 15.525], [-2.796, 2.891, 15.526], [-5.224, 1.434, 16.192], [-5.226, 4.339, 16.194], [-0.747, 5.789, 16.516], [-0.748, 2.884, 16.514], [-3.258, 1.441, 17.084], [-3.261, 4.344, 17.088], [-4.851, 5.793, 17.376], [-4.853, 2.888, 17.369], [-1.214, 1.434, 18.093], [-1.215, 4.335, 18.093], [-0.144, 5.786, 18.594], [-0.146, 2.881, 18.595], [-2.606, 1.424, 19.283], [-2.604, 4.33, 19.285], [-4.204, 5.78, 19.584], [-4.2, 2.869, 19.568], [-0.623, 1.421, 20.187], [-0.624, 4.338, 20.189], [-2.209, 5.788, 20.454], [-2.205, 2.881, 20.461]]}, "structure_relaxed_in_r2scan": {"lattice_angstrom": [[0.0, 5.808, 0.0], [-6.077, 0.0, 0.0], [0.596, -0.333, 38.455]], "species": ["B", "B", "B", "B", "Os", "B", "Os", "B", "Os", "Os", "B", "B", "B", "Ga", "B", "O", "O", "O", "B", "O", "O", "O", "O", "O", "Ga", "Ga", "Ga", "Ga", "O", "O", "O", "O", "Ga", "Ga", "Ga", "Ga", "O", "O", "O", "O", "O", "O", "O", "O", "Ga", "Ga", "Ga", "Ga", "O", "O", "O", "O", "Ga", "Ga", "Ga", "Ga", "O", "O", "O", "O", "O", "O", "O", "O", "Ga", "Ga", "Ga", "Ga", "O", "O", "O", "O", "Ga", "Ga", "Ga", "Ga", "O", "O", "O", "O", "O", "O", "O", "O", "Ga", "Ga", "Ga", "Ga", "O", "O", "O", "O", "Ga", "Ga", "Ga", "O", "O", "O", "O", "B", "B", "B", "B", "Os", "Os", "Os", "Os", "B", "B", "B", "B", "B", "B", "B", "B", "Os", "Os", "Os", "Os", "B", "B", "B", "B", "B", "B", "B", "B", "Os", "Os", "Os", "Os", "B", "B"], "cartesian_positions_angstrom": [[-5.272, 4.668, -17.263], [-5.303, 1.747, -17.272], [-4.161, 3.22, -16.813], [-4.157, 0.33, -16.787], [-2.047, 0.334, -16.01], [-0.535, 4.677, -15.82], [-2.107, 3.236, -15.899], [-0.532, 1.788, -15.658], [-4.55, 1.831, -15.262], [-4.528, 4.646, -15.182], [-0.114, 0.257, -14.666], [-0.138, 3.293, -14.576], [-3.413, 3.196, -13.989], [-2.42, 1.234, -13.715], [-3.863, 5.236, -13.394], [-0.617, 0.118, -13.226], [-0.371, 3.508, -13.144], [-2.847, 2.876, -12.745], [-0.712, 4.702, -12.587], [-3.22, -0.031, -12.428], [-1.06, 4.6, -11.231], [-1.516, 1.823, -10.849], [-4.69, 1.558, -10.881], [-4.553, 4.097, -10.866], [-3.206, 2.737, -10.861], [-6.046, 2.896, -10.721], [-4.531, 5.736, -10.041], [-1.445, 0.188, -10.014], [-2.978, -0.001, -9.041], [-6.041, 0.042, -8.954], [-3.043, 2.912, -8.898], [-0.031, 2.961, -8.819], [-4.555, 2.94, -7.841], [-1.557, 2.949, -7.814], [-3.027, 5.76, -7.046], [-6.067, 5.742, -7.032], [-4.534, 4.552, -6.968], [-1.525, 4.55, -6.934], [-4.541, 1.344, -6.882], [-1.528, 1.34, -6.877], [-3.039, 0.165, -5.037], [0.006, 0.162, -5.046], [-3.038, 2.77, -4.931], [0.0, 2.77, -4.931], [-1.519, 1.561, -4.864], [-4.557, 1.561, -4.864], [-3.038, 4.38, -4.054], [0.0, 4.38, -4.054], [-1.519, 4.423, -3.02], [-4.557, 4.423, -3.02], [-1.519, 1.426, -2.931], [-4.557, 1.426, -2.931], [0.0, 1.469, -1.897], [-3.038, 1.469, -1.897], [-1.519, 4.288, -1.087], [-4.557, 4.288, -1.087], [0.0, 3.079, -1.02], [-3.038, 3.079, -1.02], [0.0, 5.69, -0.913], [-3.038, 5.69, -0.913], [-1.519, 4.504, 0.913], [-4.557, 4.504, 0.913], [-1.519, 1.308, 1.02], [-4.557, 1.308, 1.02], [0.0, 0.099, 1.087], [-3.038, 0.099, 1.087], [-1.519, 2.918, 1.897], [-4.557, 2.918, 1.897], [0.0, 2.961, 2.931], [-3.038, 2.961, 2.931], [0.0, 5.772, 3.02], [-3.038, 5.772, 3.02], [-4.557, 0.006, 4.054], [-1.519, 0.006, 4.054], [0.0, 2.826, 4.864], [-3.038, 2.826, 4.864], [-4.557, 1.616, 4.931], [-1.519, 1.616, 4.931], [-4.564, 4.222, 5.024], [-1.515, 4.222, 5.03], [-3.043, 3.051, 6.856], [-6.074, 3.047, 6.877], [-3.042, 5.628, 6.944], [-0.005, 5.618, 6.999], [-4.556, 4.432, 7.033], [-1.532, 4.428, 7.054], [-2.969, 1.44, 7.812], [-0.06, 1.442, 7.856], [-4.541, 1.46, 8.825], [-1.53, 1.498, 8.869], [-4.542, 4.316, 8.994], [-1.571, 4.348, 9.086], [0.0, 4.336, 9.969], [-3.078, 4.338, 10.148], [-4.356, 1.442, 10.646], [-5.892, 0.04, 11.093], [-5.882, 2.831, 11.103], [-3.291, 5.827, 11.221], [-3.278, 2.853, 11.228], [-5.773, 5.771, 12.438], [-5.753, 2.911, 12.448], [-1.778, 1.434, 13.305], [-1.785, 4.344, 13.319], [-3.317, 5.791, 13.418], [-3.32, 2.894, 13.42], [-5.871, 4.343, 13.961], [-5.865, 1.433, 13.967], [-1.36, 2.886, 14.282], [-1.363, 5.796, 14.298], [-3.854, 4.341, 14.98], [-3.848, 1.438, 14.981], [-2.76, 5.796, 15.514], [-2.759, 2.89, 15.515], [-5.208, 1.436, 16.204], [-5.21, 4.343, 16.201], [-0.752, 5.794, 16.53], [-0.746, 2.886, 16.521], [-3.236, 1.443, 17.083], [-3.233, 4.346, 17.078], [-4.845, 5.79, 17.377], [-4.842, 2.891, 17.376], [-1.205, 1.438, 18.11], [-1.205, 4.336, 18.113], [-0.114, 5.787, 18.6], [-0.107, 2.884, 18.596], [-2.6, 1.431, 19.314], [-2.591, 4.328, 19.316], [-4.208, 5.771, 19.576], [-4.196, 2.872, 19.58], [-0.6, 1.432, 20.164], [-0.59, 4.341, 20.182], [-2.228, 5.793, 20.449], [-2.208, 2.879, 20.483]]}}, {"contact_face": "(001)", "contact_strains_percent": [1.0, -2.7], "area_angstrom2": 52.9, "formula": "B48Ga48O78Os24", "electron_barrier_eV": 0.16, "hole_barrier_eV": 4.03, "interface_energy_J_per_m2": 0.51, "rough_electron_barriers_at_the_semiconductors_upper_and_lower_faces_from_the_field_in_its_middle_eV": [0.43, -0.11], "k_mesh": [6, 4, 1], "largest_force_eV_per_angstrom": 0.158, "relaxation_settled": true, "thickest_mixed_layer_angstrom": 0.0, "contact_atoms": 72, "contact_atoms_over_3.6_angstrom_from_the_semiconductors": 44, "structure_from_the_learned_potential": {"lattice_angstrom": [[0.0, 5.808, 0.0], [-9.115, 0.0, 0.0], [0.555, -1.367, 38.668]], "species": ["B", "B", "B", "B", "B", "B", "B", "B", "Os", "Os", "Os", "Os", "Os", "Os", "Os", "Os", "B", "B", "B", "B", "B", "B", "B", "B", "O", "O", "O", "Ga", "O", "O", "O", "Ga", "O", "O", "O", "O", "O", "Ga", "Ga", "O", "Ga", "Ga", "Ga", "Ga", "O", "O", "O", "O", "O", "O", "Ga", "Ga", "Ga", "Ga", "Ga", "Ga", "O", "O", "O", "O", "O", "O", "O", "O", "O", "O", "O", "O", "Ga", "Ga", "Ga", "Ga", "Ga", "Ga", "O", "O", "O", "O", "O", "O", "Ga", "Ga", "Ga", "Ga", "Ga", "Ga", "O", "O", "O", "O", "O", "O", "O", "O", "O", "O", "O", "O", "Ga", "Ga", "Ga", "Ga", "Ga", "Ga", "O", "O", "O", "O", "O", "O", "Ga", "Ga", "Ga", "Ga", "Ga", "Ga", "O", "O", "O", "O", "O", "O", "O", "O", "O", "O", "O", "Ga", "O", "Ga", "Ga", "Ga", "Ga", "Ga", "O", "O", "O", "O", "O", "O", "Ga", "Ga", "Ga", "Ga", "O", "O", "O", "O", "O", "O", "B", "B", "B", "B", "B", "B", "B", "B", "Os", "Os", "Os", "Os", "Os", "Os", "Os", "Os", "B", "B", "B", "B", "B", "B", "B", "B", "B", "B", "B", "B", "B", "B", "B", "B", "Os", "Os", "Os", "Os", "Os", "Os", "Os", "Os", "B", "B", "B", "B", "B", "B", "B", "B"], "cartesian_positions_angstrom": [[-4.497, 4.233, -17.756], [-7.227, 4.233, -17.735], [-4.49, 1.33, -17.722], [-7.227, 1.332, -17.73], [-9.042, 1.329, -17.685], [-2.68, 4.234, -17.67], [-9.033, 4.232, -17.67], [-2.686, 1.33, -17.646], [-1.288, 5.684, -16.862], [-1.289, 2.781, -16.859], [-5.861, 5.684, -16.861], [-5.859, 2.786, -16.854], [-8.084, 1.329, -15.699], [-3.639, 4.234, -15.68], [-8.075, 4.221, -15.677], [-3.668, 1.336, -15.627], [-4.993, 5.605, -14.845], [-4.985, 2.858, -14.82], [-6.886, 5.71, -14.71], [-6.876, 2.748, -14.707], [-8.904, 5.649, -14.365], [-8.86, 2.8, -14.307], [-3.038, 5.601, -14.277], [-3.039, 2.88, -14.262], [-5.871, 5.682, -13.684], [-5.876, 2.778, -13.668], [-0.339, 5.668, -13.174], [-4.512, 1.269, -13.033], [-0.27, 2.723, -13.079], [-2.95, -0.008, -12.912], [-2.916, 2.681, -12.889], [-1.428, 1.259, -12.762], [-4.735, 1.503, -11.201], [-7.595, 1.749, -11.032], [-7.543, 4.312, -11.006], [-4.592, 4.138, -10.981], [-1.522, 1.605, -10.936], [-9.022, 3.089, -10.85], [-2.98, 3.119, -10.828], [-1.461, 4.235, -10.873], [-6.144, 2.999, -10.735], [-7.592, 0.136, -10.103], [-4.6, -0.038, -10.061], [-1.506, 0.008, -9.911], [-3.096, 0.056, -9.036], [-6.091, 0.075, -9.03], [-9.063, 0.094, -8.996], [-3.055, 2.857, -8.939], [-9.093, 2.914, -8.916], [-6.066, 2.885, -8.863], [-1.511, 2.924, -7.888], [-7.603, 2.934, -7.827], [-4.541, 2.925, -7.828], [-6.082, 5.753, -7.049], [-3.049, 5.759, -7.039], [-9.104, 5.753, -7.04], [-1.528, 4.56, -7.077], [-4.557, 4.549, -7.011], [-7.59, 4.544, -6.979], [-1.527, 1.346, -6.917], [-4.552, 1.337, -6.888], [-7.592, 1.343, -6.882], [-3.029, 0.15, -5.07], [-0.012, 0.15, -5.072], [-6.072, 0.152, -5.067], [-3.038, 2.77, -4.931], [0.0, 2.77, -4.931], [-6.076, 2.77, -4.931], [-1.519, 1.561, -4.864], [-7.596, 1.561, -4.864], [-4.557, 1.561, -4.864], [-3.038, 4.38, -4.054], [0.0, 4.38, -4.054], [-6.076, 4.38, -4.054], [-1.519, 4.423, -3.02], [-7.596, 4.423, -3.02], [-4.557, 4.423, -3.02], [-1.519, 1.426, -2.931], [-7.596, 1.426, -2.931], [-4.557, 1.426, -2.931], [0.0, 1.469, -1.897], [-6.076, 1.469, -1.897], [-3.038, 1.469, -1.897], [-1.519, 4.288, -1.087], [-7.596, 4.288, -1.087], [-4.557, 4.288, -1.087], [0.0, 3.079, -1.02], [-6.076, 3.079, -1.02], [-3.038, 3.079, -1.02], [0.0, 5.69, -0.913], [-6.076, 5.69, -0.913], [-3.038, 5.69, -0.913], [-1.519, 4.504, 0.913], [-7.596, 4.504, 0.913], [-4.557, 4.504, 0.913], [-1.519, 1.308, 1.02], [-7.596, 1.308, 1.02], [-4.557, 1.308, 1.02], [0.0, 0.099, 1.087], [-6.076, 0.099, 1.087], [-3.038, 0.099, 1.087], [-1.519, 2.918, 1.897], [-7.596, 2.918, 1.897], [-4.557, 2.918, 1.897], [0.0, 2.961, 2.931], [-6.076, 2.961, 2.931], [-3.038, 2.961, 2.931], [0.0, 5.772, 3.02], [-6.076, 5.772, 3.02], [-3.038, 5.772, 3.02], [-7.596, 0.006, 4.054], [-4.557, 0.006, 4.054], [-1.519, 0.006, 4.054], [0.0, 2.826, 4.864], [-6.076, 2.826, 4.864], [-3.038, 2.826, 4.864], [-7.596, 1.616, 4.931], [-4.557, 1.616, 4.931], [-1.519, 1.616, 4.931], [-7.596, 4.234, 5.051], [-4.548, 4.235, 5.058], [-1.528, 4.235, 5.058], [-6.067, 3.053, 6.887], [-0.01, 3.053, 6.888], [-3.038, 3.055, 6.93], [-6.051, 5.591, 7.052], [-0.027, 5.591, 7.054], [-7.597, 4.428, 7.006], [-3.039, 5.653, 7.084], [-1.567, 4.429, 7.041], [-4.512, 4.429, 7.041], [-5.972, 1.446, 7.82], [-0.102, 1.446, 7.822], [-3.037, 1.465, 8.04], [-7.595, 1.452, 8.798], [-4.592, 1.542, 8.953], [-1.483, 1.543, 8.953], [-7.597, 4.289, 8.988], [-1.598, 4.372, 9.239], [-4.48, 4.371, 9.238], [-9.1, 4.325, 9.991], [-6.093, 4.322, 9.99], [-3.04, 4.324, 10.314], [-7.594, 1.427, 10.596], [-8.851, 5.835, 11.105], [-6.335, 5.832, 11.103], [-6.332, 2.822, 11.109], [-8.849, 2.83, 11.114], [-3.031, 5.711, 11.702], [-3.032, 2.95, 11.701], [-0.139, 5.797, 12.417], [-5.929, 5.796, 12.414], [-0.138, 2.867, 12.422], [-5.928, 2.863, 12.419], [-2.08, 5.761, 12.817], [-3.984, 5.762, 12.815], [-3.985, 2.896, 12.816], [-2.08, 2.897, 12.818], [-0.821, 4.332, 13.743], [-5.243, 4.331, 13.736], [-0.833, 1.426, 13.755], [-5.23, 1.426, 13.75], [-3.028, 5.78, 14.899], [-3.027, 2.879, 14.898], [-7.594, 2.875, 14.916], [-7.593, 5.785, 14.915], [-8.969, 4.331, 15.735], [-6.214, 4.33, 15.724], [-8.973, 1.426, 15.736], [-6.21, 1.426, 15.726], [-4.395, 4.33, 15.792], [-1.667, 4.33, 15.806], [-4.387, 1.425, 15.797], [-1.674, 1.425, 15.809], [-8.507, 2.876, 16.851], [-3.934, 2.878, 16.889], [-8.506, 5.782, 16.851], [-3.934, 5.78, 16.892], [-2.122, 2.879, 16.893], [-6.677, 2.877, 16.846], [-2.124, 5.781, 16.897], [-6.676, 5.783, 16.845], [-0.741, 4.332, 17.76], [-5.321, 4.332, 17.736], [-0.743, 1.428, 17.761], [-5.32, 1.428, 17.738], [-7.598, 2.865, 18.968], [-3.015, 2.864, 18.984], [-7.598, 5.77, 18.967], [-3.017, 5.768, 18.995], [-8.949, 4.318, 19.872], [-4.404, 4.321, 19.834], [-8.95, 1.416, 19.874], [-4.404, 1.413, 19.836], [-1.666, 4.321, 19.884], [-6.224, 4.32, 19.826], [-1.665, 1.413, 19.887], [-6.221, 1.416, 19.83]]}, "structure_relaxed_in_r2scan": {"lattice_angstrom": [[0.0, 5.808, 0.0], [-9.115, 0.0, 0.0], [0.572, -1.353, 38.552]], "species": ["B", "B", "B", "B", "B", "B", "B", "B", "Os", "Os", "Os", "Os", "Os", "Os", "Os", "Os", "B", "B", "B", "B", "B", "B", "B", "B", "O", "O", "O", "Ga", "O", "O", "O", "Ga", "O", "O", "O", "O", "O", "Ga", "Ga", "O", "Ga", "Ga", "Ga", "Ga", "O", "O", "O", "O", "O", "O", "Ga", "Ga", "Ga", "Ga", "Ga", "Ga", "O", "O", "O", "O", "O", "O", "O", "O", "O", "O", "O", "O", "Ga", "Ga", "Ga", "Ga", "Ga", "Ga", "O", "O", "O", "O", "O", "O", "Ga", "Ga", "Ga", "Ga", "Ga", "Ga", "O", "O", "O", "O", "O", "O", "O", "O", "O", "O", "O", "O", "Ga", "Ga", "Ga", "Ga", "Ga", "Ga", "O", "O", "O", "O", "O", "O", "Ga", "Ga", "Ga", "Ga", "Ga", "Ga", "O", "O", "O", "O", "O", "O", "O", "O", "O", "O", "O", "Ga", "O", "Ga", "Ga", "Ga", "Ga", "Ga", "O", "O", "O", "O", "O", "O", "Ga", "Ga", "Ga", "Ga", "O", "O", "O", "O", "O", "O", "B", "B", "B", "B", "B", "B", "B", "B", "Os", "Os", "Os", "Os", "Os", "Os", "Os", "Os", "B", "B", "B", "B", "B", "B", "B", "B", "B", "B", "B", "B", "B", "B", "B", "B", "Os", "Os", "Os", "Os", "Os", "Os", "Os", "Os", "B", "B", "B", "B", "B", "B", "B", "B"], "cartesian_positions_angstrom": [[-4.496, 4.23, -17.666], [-7.266, 4.228, -17.663], [-4.494, 1.325, -17.633], [-7.263, 1.327, -17.658], [-9.038, 1.326, -17.616], [-2.703, 4.231, -17.602], [-9.036, 4.228, -17.605], [-2.711, 1.323, -17.569], [-1.299, 5.683, -16.782], [-1.303, 2.774, -16.778], [-5.89, 5.679, -16.783], [-5.886, 2.78, -16.771], [-8.095, 1.337, -15.595], [-3.631, 4.229, -15.577], [-8.092, 4.214, -15.571], [-3.679, 1.335, -15.528], [-4.992, 5.581, -14.772], [-4.974, 2.87, -14.728], [-6.94, 5.715, -14.59], [-6.923, 2.74, -14.571], [-8.867, 5.649, -14.262], [-8.8, 2.809, -14.186], [-3.075, 5.585, -14.18], [-3.08, 2.887, -14.171], [-5.879, 5.665, -13.61], [-5.875, 2.776, -13.573], [-0.327, 5.673, -13.066], [-4.547, 1.255, -12.994], [-0.254, 2.718, -12.946], [-2.972, -0.005, -12.81], [-2.912, 2.664, -12.794], [-1.454, 1.245, -12.737], [-4.748, 1.505, -11.146], [-7.575, 1.738, -10.982], [-7.531, 4.298, -10.966], [-4.593, 4.136, -10.914], [-1.523, 1.607, -10.888], [-9.023, 3.078, -10.937], [-2.97, 3.127, -10.842], [-1.457, 4.234, -10.813], [-6.134, 2.987, -10.72], [-7.594, 0.122, -10.092], [-4.601, -0.033, -10.037], [-1.504, 0.017, -9.904], [-3.094, 0.056, -9.001], [-6.094, 0.066, -8.995], [-9.062, 0.091, -8.97], [-3.055, 2.866, -8.925], [-9.084, 2.919, -8.922], [-6.063, 2.887, -8.834], [-1.5, 2.926, -7.916], [-7.611, 2.932, -7.837], [-4.534, 2.928, -7.825], [-6.084, 5.747, -7.046], [-3.044, 5.756, -7.038], [-9.103, 5.748, -7.04], [-1.526, 4.549, -7.043], [-4.554, 4.545, -6.972], [-7.592, 4.536, -6.948], [-1.525, 1.351, -6.899], [-4.551, 1.338, -6.866], [-7.593, 1.341, -6.862], [-3.026, 0.158, -5.046], [-0.012, 0.157, -5.049], [-6.071, 0.16, -5.042], [-3.038, 2.77, -4.931], [0.0, 2.77, -4.931], [-6.076, 2.77, -4.931], [-1.519, 1.561, -4.864], [-7.596, 1.561, -4.864], [-4.557, 1.561, -4.864], [-3.038, 4.38, -4.054], [0.0, 4.38, -4.054], [-6.076, 4.38, -4.054], [-1.519, 4.423, -3.02], [-7.596, 4.423, -3.02], [-4.557, 4.423, -3.02], [-1.519, 1.426, -2.931], [-7.596, 1.426, -2.931], [-4.557, 1.426, -2.931], [0.0, 1.469, -1.897], [-6.076, 1.469, -1.897], [-3.038, 1.469, -1.897], [-1.519, 4.288, -1.087], [-7.596, 4.288, -1.087], [-4.557, 4.288, -1.087], [0.0, 3.079, -1.02], [-6.076, 3.079, -1.02], [-3.038, 3.079, -1.02], [0.0, 5.69, -0.913], [-6.076, 5.69, -0.913], [-3.038, 5.69, -0.913], [-1.519, 4.504, 0.913], [-7.596, 4.504, 0.913], [-4.557, 4.504, 0.913], [-1.519, 1.308, 1.02], [-7.596, 1.308, 1.02], [-4.557, 1.308, 1.02], [0.0, 0.099, 1.087], [-6.076, 0.099, 1.087], [-3.038, 0.099, 1.087], [-1.519, 2.918, 1.897], [-7.596, 2.918, 1.897], [-4.557, 2.918, 1.897], [0.0, 2.961, 2.931], [-6.076, 2.961, 2.931], [-3.038, 2.961, 2.931], [0.0, 5.772, 3.02], [-6.076, 5.772, 3.02], [-3.038, 5.772, 3.02], [-7.596, 0.006, 4.054], [-4.557, 0.006, 4.054], [-1.519, 0.006, 4.054], [0.0, 2.826, 4.864], [-6.076, 2.826, 4.864], [-3.038, 2.826, 4.864], [-7.596, 1.616, 4.931], [-4.557, 1.616, 4.931], [-1.519, 1.616, 4.931], [-7.595, 4.225, 5.025], [-4.55, 4.225, 5.031], [-1.526, 4.225, 5.031], [-6.067, 3.05, 6.863], [-0.011, 3.051, 6.863], [-3.038, 3.054, 6.9], [-6.051, 5.597, 7.002], [-0.026, 5.598, 7.0], [-7.596, 4.429, 7.0], [-3.038, 5.645, 7.038], [-1.561, 4.426, 7.053], [-4.515, 4.426, 7.052], [-5.985, 1.439, 7.813], [-0.093, 1.439, 7.813], [-3.038, 1.454, 8.007], [-7.597, 1.446, 8.772], [-4.586, 1.522, 8.914], [-1.491, 1.522, 8.915], [-7.597, 4.292, 8.94], [-1.594, 4.359, 9.188], [-4.479, 4.359, 9.186], [-9.093, 4.326, 9.97], [-6.096, 4.326, 9.964], [-3.037, 4.327, 10.285], [-7.595, 1.429, 10.59], [-8.86, 5.84, 11.046], [-6.328, 5.841, 11.038], [-6.328, 2.82, 11.046], [-8.859, 2.821, 11.055], [-3.036, 5.718, 11.667], [-3.035, 2.941, 11.667], [-0.17, 5.8, 12.371], [-5.902, 5.8, 12.363], [-0.168, 2.86, 12.378], [-5.903, 2.859, 12.368], [-2.044, 5.773, 12.748], [-4.031, 5.773, 12.746], [-4.03, 2.886, 12.747], [-2.043, 2.887, 12.749], [-0.825, 4.331, 13.685], [-5.253, 4.33, 13.676], [-0.828, 1.424, 13.701], [-5.25, 1.425, 13.695], [-3.035, 5.787, 14.86], [-3.034, 2.871, 14.858], [-7.6, 2.861, 14.872], [-7.599, 5.798, 14.872], [-8.983, 4.33, 15.702], [-6.21, 4.329, 15.687], [-8.992, 1.425, 15.714], [-6.201, 1.425, 15.7], [-4.418, 4.33, 15.746], [-1.656, 4.33, 15.758], [-4.414, 1.425, 15.757], [-1.66, 1.424, 15.767], [-8.502, 2.878, 16.811], [-3.943, 2.879, 16.846], [-8.501, 5.78, 16.812], [-3.943, 5.78, 16.851], [-2.133, 2.879, 16.85], [-6.691, 2.878, 16.802], [-2.135, 5.78, 16.855], [-6.689, 5.78, 16.802], [-0.749, 4.329, 17.729], [-5.33, 4.328, 17.698], [-0.751, 1.426, 17.733], [-5.328, 1.427, 17.704], [-7.6, 2.874, 18.912], [-3.015, 2.876, 18.945], [-7.594, 5.783, 18.913], [-3.017, 5.78, 18.959], [-8.959, 4.329, 19.833], [-4.406, 4.329, 19.8], [-8.962, 1.425, 19.836], [-4.404, 1.424, 19.806], [-1.655, 4.33, 19.848], [-6.221, 4.328, 19.786], [-1.656, 1.423, 19.851], [-6.217, 1.426, 19.794]]}}], "notes_on_the_results": {"notes": ["in cells 2 and 3 the two interfaces together hold much more O than the semiconductor's formula gives, as the search could add and remove atoms; a real contact with less O to draw on could have another barrier", "at electron barriers under 0.31 eV the Fermi level is inside r²SCAN's own conduction band, whose electrons may hold the barrier up", "the search could add or remove atoms at the chemical potentials given, as if from a reservoir, and the interface energy includes what that gained; had the two crystals been their only source, with pure elements left over, the same cells would give 2.26 J/m², or less if those elements reacted in turn", "the valence edge is the highest level on the k-mesh, without spin–orbit coupling, so the gap and the hole barrier may be a little over this method's converged values"]}, "run_times": ["structure search with the learned potential PET-MAD, 6 runs (126 to 281 atoms): 566 to 1,618 s each on 16 vCPUs (AMD EPYC, Intel Xeon).", "r²SCAN relaxation, 3 runs (133 to 260 atoms): 295 to 613 s each on 16 vCPUs (AMD EPYC, Intel Xeon).", "r²SCAN single point (260 atoms): 1,510 s on 16 vCPUs (AMD EPYC).", "r²SCAN single point, 2 runs (133 to 198 atoms): 268 to 317 s each on 16 vCPUs (AMD EPYC, Intel Xeon)."]}